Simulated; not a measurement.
{"formula": "FeCo5Al6", "space_group": "Cmmm", "property": "surface energy and work function", "of": {"face": "(1 0 0)", "termination": "FeCo5Al6, with FeCo5Al6 at 2.00 Å beneath it as cut"}, "method": {"name": "r²SCAN on a slab", "program": "dft", "known_error": "In our r²SCAN tests on four faces of Fe and Ni, work functions were 0.25 to 1.0 eV too low, and Fe's mean surface energy matched measurement; other magnets' are untested."}, "notes": ["The slab was started in the crystal's magnetic order, and no other was tried at the face.", "The surface stress is rough: in our test on one face of a metal, it went from 0.8 to 1.9 N/m with the mesh and the thickness.", "The cut breaks 29.5 Co–Al (2.44 to 2.46 Å), 17.7 Al–Al (2.82 to 2.84 Å), 11.8 Co–Co (2.80 to 2.83 Å), 5.9 Fe–Al (2.44 Å) and 5.9 Fe–Co (2.84 Å) bonds per nm², for the two new faces together.", "The slab is bare and stoichiometric. A learned potential (PET-OMat) chose its cut and starting positions, from which r²SCAN relaxed it. A reconstruction may have been missed, and no other thickness was tried.", "The remaining notes are on the crystal's structure and ground state.", "r²SCAN puts the magnetic metals Cr, Fe and Co too low in energy beside many of their compounds, so one that has been made can seem unstable, most of all where that element is among its competing phases."], "caution": "Some of these results are doubtful; see the notes after them.", "values": {"surface_energy_J_per_m2": 2.35, "work_function_eV": 4.83, "tensile_surface_stress_averaged_over_directions_N_per_m": 0.9, "outer_atoms_move_out_from_slab_middle_A": {"Fe": 0.14, "Co": 0.0, "Al": 0.05}}, "structure": {"cell": {"a": 3.995, "b": 11.985, "c": 5.653}, "sites": [["Fe", "2a", 0, 0, 0], ["Co", "2d", 0, 0, 0.5], ["Co", "4i", 0, 0.3319, 0], ["Co", "4j", 0, 0.3323, 0.5], ["Al", "4l", 0, 0.5, 0.2474], ["Al", "8n", 0, 0.1656, 0.2482]], "relaxed_in": "r²SCAN", "starting_structure": "a calculated one from the Alexandria database", "slab": {"atoms": 72, "thickness_A": 12.0, "surface_cell": {"a": 5.65, "b": 11.98, "gamma": 90.0}}}, "ground_state": {"method": "r²SCAN", "program": "dft", "energy_above_hull_meV_per_atom": 9, "magnetic_order": "ferrimagnetic", "kind_of_order_is_decided_in_this_method": false}, "notes_on_the_results": {"notes": ["Those differ slightly, which adds to the error of any difference between the runs, and can by itself fail a check.", "The remaining notes are on the crystal's structure and ground state.", "The magnetic order is undecided, since the lowest states are too close to rank with confidence. DFT often gives a metal weak moments that the real one lacks, so this one's may not be real."]}, "run_times": {"this_property": ["The learned potential PET-OMat, first guess at the structure, which DFT may not use (12 atoms): 8 s on 4 vCPUs (AMD EPYC).", "The learned potential PET-OMat, screening and relaxations of candidate slabs, 4 runs: from 21 s (at most 96 atoms, 1 face) to 4.2 min (at most 96 atoms, 13 faces) on 16 vCPUs (AMD EPYC), summing to 6.4 min.", "r²SCAN relaxation in a fixed cell, 4 runs (spin-polarised, cell with vacuum): from 55 s (24 atoms, 70 k-points, 5 steps) to 6.1 min (72 atoms, 28 k-points, 8 steps) on 16 vCPUs (AMD EPYC), summing to 11 min.", "r²SCAN single point, 7 runs (spin-polarised): from 51 s (12 atoms, 2,352 k-points) to 4.6 min (12 atoms, 1,650 k-points) on 16 vCPUs (AMD EPYC), summing to 15 min.", "r²SCAN single point (24 atoms, 196 k-points, spin-polarised, cell with vacuum): 5.0 min on 16 vCPUs (AMD EPYC).", "Together these used 9.9 vCPU-hours.", "These runs were for 4 cuts of its faces together."]}}